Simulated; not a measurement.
{"formula": "YCu2Te3", "space_group": "C2/m", "property": "electric field gradients and quadrupole couplings", "method": {"name": "r²SCAN+rVV10", "program": "dft", "known_error": "In our tests on 74 crystals, 83 quadrupole couplings of various elements lay typically 10% from the measured ones, and within 25% four times in five, though small ones can be far off."}, "notes": ["The gradients are for atoms at rest. Vzz is the tensor's principal value of largest size. A coupling is the size of eQVzz/h, for the isotope's tabulated quadrupole moment Q (Stone, IAEA, INDC(NDS)-0833, 2021). A site's number counts its element's sites in the structure's order.", "Spin–orbit coupling is left out, which can move the gradients at and beside Te. In our tests it moved some heavy elements' by next to nothing, and Bi's in Bi₂Se₃ by over half."], "caution": "Some of these results are doubtful; see the notes after them.", "structure": {"cell": {"a": 21.337, "b": 4.074, "c": 7.522, "beta": 100.24}, "sites": [["Y", "4i", 0.1524, 0, 0.0268], ["Cu", "4i", 0.2112, 0, 0.416], ["Cu", "4i", 0.4504, 0, 0.8563], ["Te", "4i", 0.0883, 0, 0.3523], ["Te", "4i", 0.2486, 0, 0.7596], ["Te", "4i", 0.4308, 0, 0.1879]], "relaxed_in": "r²SCAN+rVV10", "starting_structure": "a calculated one from the Alexandria database"}, "values": {"sites": {"Y": {"Vzz_1e21_V_per_m2": -3.14, "asymmetry": 0.09}, "Cu1": {"Vzz_1e21_V_per_m2": -2.43, "asymmetry": 0.13, "Vzz_axis": "towards a neighbouring Te", "isotope": "63Cu", "quadrupole_coupling_size_MHz": 12.9, "highest_NQR_line_MHz": 6.48}, "Cu2": {"Vzz_1e21_V_per_m2": -1.11, "asymmetry": 0.48, "Vzz_axis": "at 28° to its shortest bond (to Te)", "isotope": "63Cu", "quadrupole_coupling_size_MHz": 5.91, "highest_NQR_line_MHz": 3.07}, "Te1": {"Vzz_1e21_V_per_m2": 25.8, "asymmetry": 0.98}, "Te2": {"Vzz_1e21_V_per_m2": -14.3, "asymmetry": 0.02}, "Te3": {"Vzz_1e21_V_per_m2": -15.8, "asymmetry": 0.7}}}, "ground_state": {"method": "r²SCAN+rVV10", "program": "dft", "energy_above_hull_meV_per_atom": 59, "magnetic_order": "none"}, "notes_on_the_results": {"notes": ["At Cu2, a coarser mesh of k-points changes the gradient by 15%.", "By Löwdin's projections, Cu1's d orbitals hold 9.79 electrons, and dxy + dx²−y² − (dxz + dyz)/2 − dz² is −0.01, with z along the axis of Vzz; Cu2's d orbitals hold 9.73 electrons, and dxy + dx²−y² − (dxz + dyz)/2 − dz² is −0.01, with z along the axis of Vzz. These counts move charge from anions to cations, so they compare only between sites with like neighbours, and to about 0.03 electron. A positive imbalance makes Vzz more positive, but uneven p orbitals, which aren't counted, often outweigh it.", "At Y, Te1, Te2 and Te3, a coarser mesh of k-points may change the gradient by up to a quarter, or by 0.04 × 10²¹ V/m² where it is small.", "Where the asymmetry is near 1, Vzz's sign and axis say little."]}, "run_times": {"this_property": ["r²SCAN+rVV10 single point with electric field gradients, 2 runs (12 atoms): 22 s (288 k-points) and 35 s (720 k-points) on 16 vCPUs (AMD EPYC).", "r²SCAN+rVV10 single point (12 atoms, 288 k-points): 50 s on 16 vCPUs (Intel Xeon).", "Together these used 29 vCPU-minutes."]}}